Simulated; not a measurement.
{"formula": "SrCdZnO3", "space_group": "P2_1/m", "property": "spin–orbit splittings at the band edges", "method": {"name": "r²SCAN with spin–orbit coupling", "program": "dft", "known_error": "In our tests on 11 semiconductors with no atom heavier than tellurium, r²SCAN's split-off energies were typically 5% under the measured ones (in Carrier and Wei, arXiv:cond-mat/0403409), while its gaps are usually too narrow, and its spin splittings have had only one test against measurement (Sakano et al., arXiv:1205.3005)."}, "notes": ["The bands, and so the gap, were made self-consistent with spin–orbit coupling, with no atom moved.", "The crystal has an inversion, which with time reversal keeps every level twofold, so no band's spins are split.", "The remaining notes are on the crystal's structure and ground state.", "The gap of an oxide of Zn, Cd, In or tetravalent Sn in r²SCAN is often half the real one."], "values": {"r²SCAN_gap_without_the_coupling_eV": 1.72, "r²SCAN_gap_with_the_coupling_eV": 1.72, "valence_top_at": "Γ", "conduction_bottom_at": "Γ", "valence_spin_splitting_meV": 0, "valence_spin_splitting_coefficient_α_eV_Å": 0, "conduction_spin_splitting_meV": 0, "conduction_spin_splitting_coefficient_α_eV_Å": 0}, "structure": {"cell": {"a": 5.785, "b": 3.316, "c": 8.442, "beta": 94.64}, "sites": [["Sr", "2e", 0.2003, 0.25, 0.1849], ["Cd", "2e", 0.7444, 0.25, 0.4526], ["Zn", "2e", 0.2935, 0.25, 0.8356], ["O", "2e", 0.0261, 0.25, 0.661], ["O", "2e", 0.5165, 0.25, 0.6698], ["O", "2e", 0.7566, 0.25, 0.0456]], "relaxed_in": "r²SCAN", "starting_structure": "a calculated one from the Alexandria database"}, "ground_state": {"method": "r²SCAN", "program": "dft", "energy_above_hull_meV_per_atom": 42, "magnetic_order": "none"}, "notes_on_the_results": {"notes": ["Without the coupling, neither edge is a threefold level that lies clear of the other bands, so no split-off energy is given."]}, "run_times": {"this_property": ["r²SCAN+SOC single point with band energies (12 atoms, 60 k-points, with a search for the band edges over many further k-points): 9 s on 16 vCPUs (Intel Xeon)."]}}